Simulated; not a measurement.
{"formula": "NdB6", "space_group": "Pm-3m", "property": "relaxed structure and ground state", "method": {"name": "RPBE", "program": "our DFT code", "in_general": "The crystal is relaxed with density functional theory in our DFT code, a plane-wave PAW code, using RPBE, a GGA functional, with spin. DFT starts from a learned potential's guess (PET-MAD or PET-OMat) where that lies near the starting structure, and from the starting structure too where the guess goes far. A few collinear magnetic orders are tried wherever a moment survives, and the relaxation keeps the starting symmetry unless such an order lowers it. All this is at 0 K, for perfectly ordered crystals, without zero-point energy, spin–orbit coupling, a Hubbard U or long-range dispersion forces.", "caveats": ["Holding 4f in the core can leave false steps in formation energy against La and Lu, which keep it in the valence. We haven't measured them in RPBE. A frozen 4f shell overstates the lanthanides' contraction. In our r²SCAN tests against measured cells, insulators' volumes were typically 2% too large with Pr or Nd and 1 to 2% too small with Dy to Tm, against 0.5% too large with Y, La or Lu.", "Our PAW files hold the 4f electrons of Nd in the core, as those of a trivalent ion, so its 4f moments and levels are left out unless a method treats that shell by name."]}, "notes": ["Nd is calculated as trivalent, with its 4f electrons held in the core, so their moment and levels are left out. Its PAW file is pslibrary's, regenerated by Quantum ESPRESSO 7.5's atomic code with an added f projector that was set by agreement with VASP.", "Holding 4f in the core can leave false steps in formation energy against La and Lu, which keep it in the valence. We haven't measured them in RPBE. A frozen 4f shell overstates the lanthanides' contraction. In our r²SCAN tests against measured cells, insulators' volumes were typically 2% too large with Pr or Nd and 1 to 2% too small with Dy to Tm, against 0.5% too large with Y, La or Lu."], "values": {"volume_Å3_per_atom": 10.3, "density_g_per_cm3": 4.82, "formation_energy_eV_per_atom": -0.464, "band_gap_eV": 0.0, "magnetic_order_without_4f_moments": "none"}, "structure": {"cell": {"a": 4.162}, "sites": [["Nd", "1a", 0, 0, 0], ["B", "6f", 0.1996, 0.5, 0.5]], "relaxed_in": "RPBE", "starting_structure": "a measured one from the Crystallography Open Database", "before_relaxation": {"space_group": "Pm-3m", "cell": {"a": 4.128}, "sites": [["Nd", "1a", 0, 0, 0], ["B", "6f", 0.207, 0.5, 0.5]]}}, "measured": ["Measured at an unlisted temperature: a = 4.128 Å (Blum and Bertaut, Acta Crystallographica 7, 81, 1954; COD 2311004). The relaxed volume is 2.5% larger. In the measured cell, the relaxed fractional coordinates put every atom within 0.04 Å of its measured place."], "notes_on_the_results": {"notes": ["Relaxed NdB₆: space group Pm-3m, 7 atoms in the primitive cell, 10.30 Å³ per atom, 4.82 g/cm³", "Neighbours: Nd has 24 B at 3.06 Å. B has 5 B (1 at 1.66 and 4 at 1.77 Å) and 4 Nd at 3.06 Å.", "Formation energy: −0.464 eV per atom, from double hcp Nd (space group P6_3/mmc) and α-rhombohedral B (space group R-3m).", "Magnetism: no moments survive from a start with parallel spins. Nd's 4f moment is left out, since its 4f electrons are held in the core.", "Band gap (RPBE): none, so it is a metal. The density of states at the Fermi level, averaged over about 0.1 eV, is 0.11 per eV per atom."]}, "run_times": {"this_calculation": ["Our DFT code, RPBE single point, 4 runs (7 atoms): from 2 s (128 k-points, spin-polarised) to 4 s (1,372 k-points) on 4 vCPUs (AMD EPYC), summing to 10 s.", "Our DFT code, RPBE relaxation (7 atoms, 9×9×9 k-mesh, 6 steps): 16 s on 4 vCPUs (AMD EPYC).", "Our DFT code, RPBE single point with band energies (7 atoms, 686 k-points, bands at 118 k-points): 2 s on 4 vCPUs (AMD EPYC).", "Together these used 1.9 vCPU-minutes."]}}